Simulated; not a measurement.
{"formula": "AgGa3Al", "space_group": "Pmma", "property": "orbital make-up of the electronic states", "method": {"name": "r²SCAN, with Löwdin's projections of the states", "program": "our DFT code", "known_error": "In our tests on 61 crystals, our DFT code and VASP agreed within 0.05 eV on a centre and 1 point on a share nine times in ten, but another choice of orbitals often changes a share by 10 to 60% of itself, and typically moves a centre by 0.1 eV, or by 0.3 for an early metal's d and 0.7 for a metal's p."}, "notes": ["Our DFT code projects the states on free atoms' orbitals, made orthogonal by Löwdin's method, and our own script averages over energy, so counts and shares are approximate.", "A shell's centre is the mean energy of the middle 80% of its filled states, over all its element's atoms, and its marks are the means around their 10% and 90% points. Its count includes its share of the bonds, so a formally empty shell has one too.", "Energies are from the Fermi level, and states are counted down to −12 eV, or −17 for Ga 4s, Ga 4p and Al 3p. A shell may have gaps between its marks, so its centre is a mean and needn't be a level. Weight in a distant band can pull a mark far out, and the centre too.", "Densities of states are of both spins, and are converged to about 5%, except beside narrow peaks and in dips. Those at the Fermi level are averaged over about 0.1 eV, so beside a steep edge they take in its tail.", "The rest of the states lies in shells that aren't named, such as most elements' outer s, or in no orbital, as between the atoms. Most metals' empty p shells aren't projected on, so their neighbours' counts and shares take in part of that weight."], "values": {"filled_shells": {"Ag 4d": {"electrons_per_atom": 9.7, "centre_eV": -5.3, "lower_mark_eV": -6.5, "upper_mark_eV": -4.1}, "Ga 4s": {"electrons_per_atom": 1.2, "centre_eV": -6.08, "lower_mark_eV": -10.0, "upper_mark_eV": -1.4}, "Ga 4p": {"electrons_per_atom": 2.1, "centre_eV": -3.79, "lower_mark_eV": -8.5, "upper_mark_eV": -0.7}, "Al 3p": {"electrons_per_atom": 1.9, "centre_eV": -4.65, "lower_mark_eV": -9.2, "upper_mark_eV": -0.9}}, "states_at_the_fermi_level_per_eV_per_atom": 0.3, "mean_states_per_eV_per_atom_in_ranges_from_the_fermi_level": {"−1.5 to 0 eV": 0.34, "−0.3 to 0 eV": 0.29, "0 to 0.3 eV": 0.29, "0 to 1.5 eV": 0.33}, "shares_at_the_fermi_level_percent": {"Ga 4p": 57, "Ga 4s": 17, "Al 3p": 12, "Ag 4d": 3, "the rest": 10}, "states_at_the_fermi_level_per_eV_per_atom_of_its_element": {"Ag 4d": 0.051, "Ga 4s": 0.085, "Ga 4p": 0.28, "Al 3p": 0.18}}, "structure": {"cell": {"a": 10.498, "b": 2.852, "c": 6.013}, "sites": [["Ag", "2a", 0, 0, 0], ["Ga", "2f", 0.25, 0.5, 0.0094], ["Ga", "4j", 0.0959, 0.5, 0.6491], ["Al", "2e", 0.25, 0, 0.3808]], "relaxed_in": "r²SCAN", "starting_structure": "a calculated one from the Alexandria database"}, "ground_state": {"method": "r²SCAN", "program": "our DFT code", "energy_above_hull_meV_per_atom": 102, "magnetic_order": "none"}, "notes_on_the_results": {"notes": ["Within 1.5 eV of the Fermi level the density of states, per eV and atom and averaged over about 0.1 eV, is highest (0.40) at −0.90 eV. Within 1.5 eV of the Fermi level it is lowest (0.28) at −0.10 eV."]}, "run_times": {"this_property": ["Our DFT code, r²SCAN single point with density of states (10 atoms, 288 k-points, 1,771-point k-mesh for the density of states): 22 s on 16 vCPUs (AMD EPYC)."]}}